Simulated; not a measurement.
{"formula": "Ge3As2P", "space_group": "C2/m", "property": "refractive index and optical absorption", "method": {"name": "r²SCAN+rVV10 by independent particles, moved to HSE06's gap, without excitons, local fields, phonons or spin–orbit coupling", "program": "dft", "known_error": "In our tests on 54 crystals with direct gaps over 1.2 eV, it missed the refractive index measured below the gap by 3% on average, while Abbe numbers were about a quarter too high, and absorption near the edge was often only half the measured."}, "notes": ["Local fields would lower the index and the absorption most for light polarised perpendicular to its layers. In our tests on four layered semiconductors, that index less the one within the layers was 0.2 to 0.6 too high, so a large birefringence may be half the real one, and a small one many times too small or of the wrong sign.", "The onsets share the error of HSE06's gap. In our tests on 150 semiconductors to which it gave 1 to 4 eV, HSE06 missed the measured gap by 0.3 eV on average, and was up to about 1 eV too narrow in ionic ones.", "Coordinates of k are in the reciprocal axes of the conventional cell."], "caution": "Some of these results are doubtful; see the notes after them.", "values": {"refractive_index_at_long_wavelengths": 3.52, "electronic_permittivity": 12.4, "refractive_index_at_589_nm": 4.1, "refractive_index_at_589_nm_by_polarisation": {"at 5° from a": 3.84, "along b": 4.07, "nearly perpendicular to the ab plane": 4.38}, "birefringence_at_long_wavelengths": 0.057, "birefringence_at_589_nm": 0.539, "abbe_number": null, "onset_of_direct_absorption_at_1_per_μm_eV": 1.41, "onset_above_band_gap_eV": 0.33, "onset_of_direct_absorption_at_10_per_μm_eV": 2.17, "direct_absorption_at_589_nm_per_μm": 9.2, "efficiency_of_an_ideal_solar_cell_0.5_μm_thick_by_direct_absorption_percent": 25.6}, "structure": {"cell": {"a": 15.874, "b": 3.732, "c": 9.545, "beta": 103.49}, "sites": [["Ge", "4i", 0.0688, 0, 0.0904], ["Ge", "4i", 0.2543, 0, 0.7103], ["Ge", "4i", 0.372, 0, 0.5839], ["As", "4i", 0.3417, 0, 0.9576], ["As", "4i", 0.3476, 0, 0.3211], ["P", "4i", 0.0402, 0, 0.3234]], "relaxed_in": "r²SCAN+rVV10", "starting_structure": "a calculated one from the Open Quantum Materials Database"}, "ground_state": {"method": "r²SCAN+rVV10", "program": "dft", "energy_above_hull_meV_per_atom": 5, "magnetic_order": "none"}, "notes_on_the_results": {"notes": ["Every transition is moved up by 0.34 eV, which makes the least direct gap 1.09 eV, as in HSE06. That is also its band gap.", "The transition across r²SCAN+rVV10's least direct gap, at the zone-boundary point k = (1, 0, −0.5), is allowed: its Kane energy 2|p|²/m is 1.13 eV, as a mean over polarisations.", "Direct absorption that is under 1 per μm, but can still matter in a thick piece, begins at the least direct gap of 1.09 eV.", "Some polarisation reaches 1 per μm at 1.15 eV, and at 1.63 eV all of them do, a spread of 0.48 eV. The first polarisation lies at 4° from a and the last perpendicular to the ab plane, 84° apart.", "Up to 8 eV, the mean ε₂, smoothed by 0.1 eV, has a peak of 23 at 4.4 eV.", "Light of 589 nm lies above the direct gap, so the index there is the real part of a complex one, which we haven't tested and which can change fast with the wavelength. The mean index rises by 0.2270 from 656 to 486 nm, for an Abbe number of 13.7, which doesn't count, since the crystal absorbs at or near those wavelengths.", "Sunlight (AM1.5G) offers 44.4 mA/cm² above the band gap of 1.09 eV, of which a film 500 nm thick on a mirror, with no reflection at its front, absorbs 35.2. With only the radiative loss of a perfect absorber with that gap, a film's efficiency would be 25.6%.", "The remaining notes are on the crystal's structure and ground state.", "At its size, the gap in r²SCAN+rVV10 is typically 20 to 40% too narrow, by our tests, and can be under half the real one."]}, "run_times": {"this_property": ["HSE06 single point with band energies (12 atoms, 60 k-points, bands at 6 k-points): 28 s on 16 vCPUs (AMD EPYC).", "r²SCAN+rVV10 single point with independent-particle optics (12 atoms, 120 k-points, 60-point k-mesh for the optics, 129 bands, k·p interpolation between the k-points): 26 s on 16 vCPUs (AMD EPYC).", "r²SCAN+rVV10 single point with independent-particle optics (12 atoms, 120 k-points, 1 k-point for the optics, 18 empty bands): 17 s on 16 vCPUs (AMD EPYC).", "Together these used 19 vCPU-minutes."]}}